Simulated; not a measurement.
{"formula": "Lu2Ti2O7", "space_group": "P2_1", "property": "electronic permittivity and Born charges", "method": {"name": "HSE06 perturbation theory, with the ions held, on the structure from r²SCAN", "program": "dft", "known_error": "In our tests of HSE06 on 19 crystals without moments, the electronic permittivity was typically 2% from the measured one, and at worst 35% too low."}, "notes": ["The indices and the reflectance, at normal incidence, hold well below the gap and above the vibrations, and the polarisability is by Clausius and Mossotti's relation. A single permittivity is a mean over directions, and the single index and the reflectance follow from the mean electronic permittivity. The principal indices are listed lowest first, and the birefringence is their spread.", "Tensors have x along a and y in the plane of a and b, and a Born tensor is that of the atom at its site's listed position, with a row for each direction of the field. An element's sites are numbered in the structure's order.", "The structure's stability wasn't tested in HSE06.", "The remaining notes are on the crystal's structure and ground state.", "In a wide-gap oxide of Ti, V, Nb, Ta, Mo or W, the gap in r²SCAN is typically 0 to 15% below the measured edge of absorption, by our tests."], "values": {"electronic_permittivity": 4.63, "refractive_index": 2.15, "principal_refractive_indices": [2.104, 2.167, 2.181], "birefringence": 0.077, "reflectance_below_the_gap": 0.133, "electronic_polarisability_Å3_per_formula_unit": 16.3, "electronic_permittivity_tensor": [[4.7, 0, 0], [0, 4.76, 0], [0, 0, 4.43]], "born_charges_e": [{"site": "Lu1", "mean": 3.9, "tensor": [[3.56, 0.06, 0.13], [0.12, 4.25, -0.18], [0.06, -0.32, 3.9]]}, {"site": "Lu2", "mean": 3.69, "tensor": [[3.76, -0.03, -0.01], [-0.04, 3.66, 0.34], [0.01, -0.1, 3.65]]}, {"site": "Lu3", "mean": 3.56, "tensor": [[3.56, -0.01, 0.02], [-0.04, 4.16, -0.22], [-0.04, -0.31, 2.95]]}, {"site": "Lu4", "mean": 4.06, "tensor": [[3.97, 0.03, -0.15], [0.2, 4.07, -0.26], [-0.01, 0.53, 4.14]]}, {"site": "Ti1", "mean": 5.41, "tensor": [[5.83, 0.29, 0.14], [-0.51, 5.73, -0.28], [0.24, 0.29, 4.66]]}, {"site": "Ti2", "mean": 5.5, "tensor": [[5.78, -1.07, -0.08], [0.09, 5.08, 0.55], [-0.33, -0.31, 5.63]]}, {"site": "Ti3", "mean": 5.32, "tensor": [[5.59, -1.04, 0.13], [0.1, 5.51, -0.58], [0.32, 0.06, 4.87]]}, {"site": "Ti4", "mean": 5.22, "tensor": [[5.72, 0.24, -0.17], [-0.46, 5.6, 0.14], [-0.27, -0.25, 4.34]]}, {"site": "O1", "mean": -2.77, "tensor": [[-2.05, 0.25, -0.23], [0.11, -3.3, -1.08], [-0.24, -0.99, -2.95]]}, {"site": "O2", "mean": -2.59, "tensor": [[-2.2, 0.01, 0.02], [0.03, -2.8, -0.72], [0.06, -0.73, -2.78]]}, {"site": "O3", "mean": -2.48, "tensor": [[-1.9, -0.23, 0.18], [-0.24, -2.97, 0.76], [0.23, 0.64, -2.59]]}, {"site": "O4", "mean": -2.55, "tensor": [[-1.73, 0.34, -0.41], [0.28, -2.82, 1.16], [-0.33, 1.24, -3.08]]}, {"site": "O5", "mean": -2.56, "tensor": [[-2.06, -0.32, -0.08], [-0.35, -2.75, -0.64], [0.07, -0.33, -2.88]]}, {"site": "O6", "mean": -2.77, "tensor": [[-4.81, -0.01, 0.11], [0.11, -1.87, 0.53], [0.08, 0.39, -1.62]]}, {"site": "O7", "mean": -2.81, "tensor": [[-5.13, 0.03, 0.07], [0.01, -2.13, 0.17], [0.02, 0.32, -1.19]]}, {"site": "O8", "mean": -2.65, "tensor": [[-3.63, -0.02, -0.02], [-0.01, -2.45, -0.21], [0.02, -0.28, -1.87]]}, {"site": "O9", "mean": -2.73, "tensor": [[-4.13, 0.06, -0.09], [0.11, -2.03, 0.33], [-0.03, 0.41, -2.01]]}, {"site": "O10", "mean": -2.43, "tensor": [[-2.11, -0.28, -0.3], [-0.34, -3.56, -0.98], [-0.41, -0.93, -1.62]]}, {"site": "O11", "mean": -2.6, "tensor": [[-1.98, -0.16, 0.12], [-0.15, -2.53, 0.71], [-0.07, 0.35, -3.28]]}, {"site": "O12", "mean": -2.67, "tensor": [[-2.1, 0.27, 0.19], [0.11, -3.3, 0.77], [0.25, 0.78, -2.61]]}, {"site": "O13", "mean": -2.54, "tensor": [[-2.21, 0, -0.05], [-0.01, -2.75, -0.62], [-0.05, -0.59, -2.66]]}, {"site": "O14", "mean": -2.51, "tensor": [[-1.74, -0.36, 0.46], [-0.3, -2.8, 1.0], [0.42, 1.03, -3.0]]}]}, "structure": {"cell": {"a": 7.392, "b": 5.227, "c": 13.035, "beta": 98.32}, "sites": [["Lu", "2a", 0.14, 0, 0.0604], ["Lu", "2a", 0.2359, 0.582, 0.4285], ["Lu", "2a", 0.2862, 0.1123, 0.636], ["Lu", "2a", 0.3568, 0.5786, 0.8876], ["Ti", "2a", 0.0293, 0.5888, 0.6227], ["Ti", "2a", 0.0708, 0.0749, 0.821], ["Ti", "2a", 0.4087, 0.5637, 0.1715], ["Ti", "2a", 0.4681, 0.0887, 0.3721], ["O", "2a", 0.0032, 0.9277, 0.6781], ["O", "2a", 0.0645, 0.3115, 0.5257], ["O", "2a", 0.0718, 0.7919, 0.9088], ["O", "2a", 0.1311, 0.4041, 0.7338], ["O", "2a", 0.1455, 0.2918, 0.932], ["O", "2a", 0.171, 0.6936, 0.1805], ["O", "2a", 0.221, 0.9949, 0.3815], ["O", "2a", 0.2725, 0.7125, 0.5907], ["O", "2a", 0.3263, 0.9697, 0.8038], ["O", "2a", 0.3618, 0.2553, 0.1189], ["O", "2a", 0.4153, 0.7675, 0.0505], ["O", "2a", 0.4177, 0.4299, 0.3234], ["O", "2a", 0.4501, 0.3154, 0.5282], ["O", "2a", 0.4834, 0.4018, 0.7377]], "relaxed_in": "r²SCAN", "starting_structure": "a guess, made by putting other elements into another crystal's structure, and relaxing or resizing it with learned potentials"}, "ground_state": {"method": "r²SCAN", "program": "dft", "energy_above_hull_meV_per_atom": 0, "magnetic_order": "none"}, "run_times": {"this_property": ["HSE06 single point (44 atoms, 6 k-points): 27 s on 16 vCPUs (AMD EPYC).", "HSE06 DFPT permittivity and Born charges with their ground state (44 atoms, 6 k-points, further k-points of its own for the field's response): 2.8 min on 16 vCPUs (AMD EPYC).", "Together these used 51 vCPU-minutes."]}}